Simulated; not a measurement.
{"formula": "SrScO(AsO4)", "space_group": "C2/c", "property": "refractive index and optical absorption", "method": {"name": "r²SCAN by independent particles, moved to HSE06's gap, without excitons, local fields, phonons or spin–orbit coupling", "program": "dft", "known_error": "In our tests on 54 crystals with direct gaps over 1.2 eV, it missed the refractive index measured below the gap by 3% on average, while Abbe numbers were about a quarter too high, and absorption near the edge was often only half the measured."}, "notes": ["Local fields, which are strong in a molecule or a molecular ion, would lower the index most along its bonds, and can halve the birefringence.", "The remaining notes are on the crystal's structure and ground state.", "The gap in r²SCAN is typically 20 to 30% too narrow, by our tests."], "values": {"refractive_index_at_long_wavelengths": 1.8, "electronic_permittivity": 3.25, "refractive_index_at_589_nm": 1.83, "refractive_index_at_589_nm_by_polarisation": {"nearly perpendicular to the bc plane": 1.76, "along b": 1.82, "at 5° from c": 1.9}, "birefringence_at_long_wavelengths": 0.129, "birefringence_at_589_nm": 0.141, "abbe_number": 44, "onset_of_direct_absorption_at_1_per_μm_eV": 5.1, "onset_above_band_gap_eV": 0.34, "onset_of_direct_absorption_at_10_per_μm_eV": 6.43, "direct_absorption_at_589_nm_per_μm": 0, "efficiency_of_an_ideal_solar_cell_0.5_μm_thick_by_direct_absorption_percent": 0.0}, "structure": {"cell": {"a": 6.966, "b": 9.352, "c": 7.308, "beta": 112.55}, "sites": [["Sr", "4e", 0, 0.3272, 0.25], ["Sc", "4a", 0, 0, 0], ["As", "4e", 0, 0.6804, 0.25], ["O", "4e", 0, 0.0761, 0.25], ["O", "8f", 0.1046, 0.2159, 0.6214], ["O", "8f", 0.1743, 0.4285, 0.9176]], "relaxed_in": "r²SCAN", "starting_structure": "a calculated one from the Alexandria database"}, "ground_state": {"method": "r²SCAN", "program": "dft", "energy_above_hull_meV_per_atom": 30, "magnetic_order": "none"}, "notes_on_the_results": {"notes": ["Every transition is moved up by 1.19 eV, which makes the least direct gap 4.76 eV, as in HSE06. That is also its band gap.", "The transition across r²SCAN's least direct gap, at Γ, is weak: its Kane energy 2|p|²/m is 0.18 eV, as a mean over polarisations. The first transition at that point whose mean Kane energy is 1 eV or more lies 1.64 eV higher.", "Direct absorption that is under 1 per μm, but can still matter in a thick piece, begins at the least direct gap of 4.76 eV.", "Some polarisation reaches 1 per μm at 5.05 eV, and at 5.84 eV all of them do, a spread of 0.80 eV. The first polarisation lies at 46° from c and the last at 20° from a, 87° apart.", "Up to 12 eV, the mean ε₂, smoothed, has peaks of 3.5 at 7.2 eV, 3.0 at 8.7 eV and 3.8 at 9.9 eV.", "The onsets share the error of HSE06's gap. In our tests on crystals other than halides to which it gave 4 to 6 eV, HSE06 missed 14 measured band gaps by 0.4 eV on average, nearly always too narrow, and 28 edges of absorption by as much, either way."]}, "run_times": {"this_property": ["HSE06 single point with band energies (16 atoms, 24 k-points, bands at 3 k-points): 21 s on 16 vCPUs (AMD EPYC).", "r²SCAN single point with independent-particle optics, 2 runs (16 atoms, 84 k-points): 28 s (1 k-point for the optics, 48 empty bands) and 6.6 min (68 empty bands) on 4 vCPUs (AMD EPYC).", "Together these used 34 vCPU-minutes."]}}